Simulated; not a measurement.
{"title": "Mg dissolved in Al₃Sc", "series": ["Guests in Al₃Sc, on the Al site", "Guests in Al₃Sc, on the Sc site", "Mg in intermetallic compounds, on a host atom's site"], "method": "Plane-wave PAW DFT in our DFT code, in a neutral periodic cell of the ideal crystal, of fixed size, at 0 K, with no zero-point energy or spin–orbit coupling. The learned potential PET-OMat-S 1.0 proposed starting structures, and gives none of the values. r²SCAN relaxed them with quicker settings: a 2×2×2 k-mesh, a smearing of 0.2 eV, coarser grids, larger cores for a host's late metals, and plane waves that fade out around 390 eV. r²SCAN's energies are single points at those structures, on a 6×6×6 mesh (interpolated from a coarser one) with that cutoff at 390 eV and a search for lower electronic and magnetic states, and are extrapolated from a smearing of 0.1 eV to none. PBEsol, RPBE and optB86b-vdW gave single points on the coarse mesh, with spin only where r²SCAN has moments and with those structures stretched to each one's own lattice, and take r²SCAN's correction for the mesh.", "definitions": "A solution energy is that of putting one guest atom in the crystal, and is positive where that costs energy. The guest comes from hexagonal close-packed Mg. A removed host atom goes to a reservoir at either of two limits. Each is where the host meets that pure element (face-centred cubic Al; hexagonal close-packed Sc) or, if that comes first, where the other element's vacancies cost nothing. Each method has its own limits, which are named as in r²SCAN. These are outer bounds, which ignore antisites, the host's other compounds and any that the guest would form. A relaxation volume is by how much the defect would swell a free crystal, from the cell's pressure. The strain energy is roughly what that swelling would take off the solution energy, and hasn't been taken off. A route's highest saddle includes the making of any vacancy, and so is its activation energy in equilibrium, along its easiest direction. Routes and sites that aren't listed aren't compared, and may be lower.", "known_errors": "These solution energies haven't been checked against measurements. In compounds, activation energies were on average 51% off the measured ones, and 9 of 10 were too high. That misses our mark for the values. In tests, a final mesh 1.6 times as dense moved 9 solution energies by 0.03 eV on average (0.9% of their size, and 0.06 eV at most). Cells of twice the size moved 15 solution energies by 0.05 eV on average (1.4% of their size, and 0.19 eV at most). VASP in our DFT code's place moved 9 solution energies by 0.01 eV on average (0.3% of their size, and 0.03 eV at most).", "host": {"name": "Al₃Sc", "structure": "Cu₃Au type", "space_group": "Pm-3m (221)", "r²SCAN lattice constants, Å": [4.087, 4.087, 4.087], "r²SCAN bulk modulus, GPa": 94, "supercell": "108 sites, at least 12.26 Å from their images", "formation energy, eV per atom": {"r²SCAN": -0.49, "PBEsol": -0.47, "RPBE": -0.44, "optB86b-vdW": -0.48}, "r²SCAN mean Bader charges, e": {"Al": -0.42, "Sc": 1.25}, "r²SCAN chemical potentials, in eV from the pure elements'": {"Al-rich": {"Al": 0.0, "Sc": -1.97}, "Sc-rich": {"Al": -0.66, "Sc": 0.0}}}, "sites": {"on the Al site": {"solution energy, eV": {"against pure Al": {"r²SCAN": 0.5, "PBEsol": 0.5, "RPBE": 0.45, "optB86b-vdW": 0.46}, "Al-rich": {"r²SCAN": 0.5, "PBEsol": 0.5, "RPBE": 0.45, "optB86b-vdW": 0.46}, "Sc-rich": {"r²SCAN": -0.16, "PBEsol": -0.13, "RPBE": -0.13, "optB86b-vdW": -0.18}}, "agreement": "r²SCAN, PBEsol, RPBE and optB86b-vdW put its value against pure Al from 0.45 to 0.50 eV, a spread of 10% of r²SCAN's value.", "in r²SCAN": {"guest's nearest atoms' distances, Å": {"Al": [2.91, 2.91, 2.91, 2.91, 2.91, 2.91, 2.91, 2.91], "Sc": [2.94, 2.94, 2.94, 2.94]}, "guest's Bader charge, e": 1.47, "guest's Bader volume, Å³": 6.2, "guest's moment, μB": 0.0, "relaxation volume, Å³": 6.0, "those distances in the perfect crystal, Å": {"Al": [2.89, 2.89, 2.89, 2.89, 2.89, 2.89, 2.89, 2.89], "Sc": [2.89, 2.89, 2.89, 2.89]}, "guest's distance from the site, Å": 0.0, "largest move of a host atom, Å": 0.05, "strain energy of the fixed cell, eV": 0.01, "atoms around the guest (x y z from it, Å)": "Al 0.00 2.06 2.05; Al 2.06 0.00 2.05; Al 0.00 -2.06 2.05; Al 0.00 2.06 -2.05; Al 2.06 0.00 -2.05; Al -2.06 0.00 2.05; Al -2.06 0.00 -2.05; Al 0.00 -2.06 -2.05; Sc 2.08 2.08 0.00; Sc -2.08 2.08 0.00; Sc -2.08 -2.08 0.00; Sc 2.08 -2.08 0.00"}}, "on the Sc site": {"solution energy, eV": {"against pure Sc": {"r²SCAN": 2.31, "PBEsol": 2.27, "RPBE": 2.08, "optB86b-vdW": 2.23}, "Al-rich": {"r²SCAN": 0.34, "PBEsol": 0.37, "RPBE": 0.33, "optB86b-vdW": 0.31}, "Sc-rich": {"r²SCAN": 2.31, "PBEsol": 2.27, "RPBE": 2.08, "optB86b-vdW": 2.23}}, "agreement": "r²SCAN, PBEsol, RPBE and optB86b-vdW put its value against pure Sc from 2.08 to 2.31 eV, a spread of 10% of r²SCAN's value.", "in r²SCAN": {"guest's nearest atoms' distances, Å": {"Al": [2.88, 2.88, 2.88, 2.88, 2.88, 2.88, 2.88, 2.88, 2.88, 2.88, 2.88, 2.88]}, "guest's Bader charge, e": 1.59, "guest's Bader volume, Å³": 5.7, "guest's moment, μB": 0.0, "relaxation volume, Å³": 1.2, "those distances in the perfect crystal, Å": {"Al": [2.89, 2.89, 2.89, 2.89, 2.89, 2.89, 2.89, 2.89, 2.89, 2.89, 2.89, 2.89]}, "guest's distance from the site, Å": 0.0, "largest move of a host atom, Å": 0.01, "strain energy of the fixed cell, eV": 0.0, "atoms around the guest (x y z from it, Å)": "Al -2.04 -2.04 0.00; Al 2.04 0.00 2.04; Al 2.04 -2.04 0.00; Al -2.04 0.00 2.04; Al -2.04 0.00 -2.04; Al 0.00 2.04 -2.04; Al 0.00 -2.04 2.04; Al 2.04 0.00 -2.04; Al 0.00 2.04 2.04; Al 0.00 -2.04 -2.04; Al 2.04 2.04 0.00; Al -2.04 2.04 0.00"}}}, "compared": {"Al-rich": {"lowest of these sites": {"r²SCAN": "Sc site", "PBEsol": "Sc site", "RPBE": "Sc site", "optB86b-vdW": "Sc site"}, "each route's highest saddle over the guest on its lowest site, eV": {"by Al vacancies": {"r²SCAN": 2.78, "PBEsol": 2.74, "RPBE": 2.44, "optB86b-vdW": 2.6}}}, "Sc-rich": {"lowest of these sites": {"r²SCAN": "Al site", "PBEsol": "Al site", "RPBE": "Al site", "optB86b-vdW": "Al site"}, "each route's highest saddle over the guest on its lowest site, eV": {"by Al vacancies": {"r²SCAN": 1.97, "PBEsol": 1.98, "RPBE": 1.73, "optB86b-vdW": 1.8}}}}, "run_times": ["r²SCAN relaxation of the perfect supercell, in our DFT code (108 atoms): 33 s on 16 vCPUs (AMD EPYC).", "r²SCAN single points at the full cutoff, on the fine mesh with a search for lower electronic states, and on the coarse mesh, in our DFT code, 3 runs (108 atoms): 453 to 2,062 s each on 16 vCPUs (AMD EPYC, Intel Xeon).", "single points in PBEsol, RPBE, optB86b-vdW, in our DFT code, 3 runs (108 atoms): 71 to 176 s each on 8 vCPUs (AMD EPYC, Intel Xeon).", "relaxations of a reference crystal or molecule in each functional, in our DFT code, 8 runs (1 to 4 atoms): 5 to 22 s each on 8 vCPUs (AMD EPYC, Intel Xeon).", "a search for single sites' forms with the learned potential PET-OMat-S 1.0, which only proposes structures, 2 runs (108 atoms): 32 to 40 s each on 4 vCPUs (Intel Xeon).", "r²SCAN relaxations of one site, in our DFT code, 2 runs (108 atoms): 39 s each on 8 vCPUs (AMD EPYC)."]}